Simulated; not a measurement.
{"formula": "Sr8PtSi2O14", "space_group": "C2", "property": "band gap under pressure", "method": {"name": "r²SCAN, from cells of slightly less and more volume with the shape and atoms relaxed, at 0 K", "program": "dft", "known_error": "In our tests of r²SCAN on nine mostly stiff crystals without moments, the gap's dE/d ln V was on average 1.0 eV from the measured one and its dE/dP 7 meV per GPa, though a soft crystal's error per GPa can be many times that."}, "notes": ["The slopes leave out spin–orbit coupling, which can change them.", "The remaining notes are on the crystal's structure and ground state.", "In our tests on compounds of Rh, Ir, Pd, Pt or Au with oxygen or a halogen, the gap in r²SCAN was typically 30 to 50% narrower than HSE06's, which may itself be too wide."], "caution": "Some of these results are doubtful; see the notes after them.", "values": {"gap_slope_with_pressure_meV_per_GPa": null, "gap_slope_with_log_volume_eV": null, "least_direct_gap_slope_with_log_volume_eV": null, "hydrostatic_bulk_modulus_GPa": 91.1}, "structure": {"cell": {"a": 18.93, "b": 5.729, "c": 7.183, "beta": 110.54}, "sites": [["Sr", "4c", 0.0225, 0, 0.8007], ["Sr", "4c", 0.0924, 0.4808, 0.4596], ["Sr", "4c", 0.167, 0.5014, 0.9956], ["Sr", "4c", 0.1852, 0.9958, 0.292], ["Pt", "2a", 0, 0.5003, 0], ["Si", "4c", 0.1712, 0.9787, 0.7063], ["O", "4c", 0.0383, 0.5033, 0.7598], ["O", "4c", 0.0802, 0.261, 0.1414], ["O", "4c", 0.0799, 0.7381, 0.1406], ["O", "4c", 0.0874, 0.0205, 0.541], ["O", "4c", 0.1737, 0.0283, 0.9315], ["O", "4c", 0.1974, 0.7086, 0.6965], ["O", "4c", 0.2302, 0.1551, 0.6565]], "relaxed_in": "r²SCAN", "starting_structure": "a calculated one from the Materials Project"}, "ground_state": {"method": "r²SCAN", "program": "dft", "energy_above_hull_meV_per_atom": 3, "band_gap_eV": 2.72, "band_gap_with_spin_orbit_eV": 2.62, "magnetic_order": "none"}, "notes_on_the_results": {"notes": ["With 2% less and more volume (steps of 0.02 in ln V), and the shape and atoms relaxed, the pressure changes by +1.89 and −1.76 GPa, which is a bulk modulus of 91.1 GPa. Each 1% of volume changes a by 0.24%, b by 0.36% and c by 0.38%, and the angles too.", "The r²SCAN gap changes by +44 meV when squeezed and by −32 meV when stretched. Those make no single slope. The squeezed side alone gives a dE/d ln V of −2.18 eV and the stretched side −1.60, and neither counts as a result.", "The least direct gap changes by +36 meV when squeezed and by −25 meV when stretched. Those make no single slope. The squeezed side alone gives a dE/d ln V of −1.79 eV and the stretched side −1.25, and neither counts as a result."]}, "run_times": {"this_property": ["r²SCAN relaxation in a fixed cell, 9 runs (25 atoms, 120 k-points): from 42 s (3 steps) to 2.0 min (6 steps) on 16 vCPUs, summing to 10 min.", "r²SCAN single point with band energies, 3 runs (25 atoms, 24 k-points, bands at 33 k-points): 13 to 23 s each on 16 vCPUs (AMD EPYC), summing to 50 s.", "Together these used 2.9 vCPU-hours."]}}